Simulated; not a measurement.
{"formula": "LaNi4ZnGa2", "space_group": "R-3m", "property": "relaxed structure and formation energy", "method": {"name": "r²SCAN", "program": "dft", "known_error": "On alloys and other crystals with few anions or none in our tests, it missed measured formation enthalpies by 0.05 eV per atom and volumes by 1.5% on average. Its competing phases and elements may have used any of our builds. Put on one zero, their energies agreed within 0.13 meV per atom in nine of ten, but about one magnetic run in fifty ended in another state."}, "notes": ["A learned potential took the relaxation's first steps, and DFT finished it. No distortion of lower symmetry was looked for, except any that an order of spins or orbitals brings, so the crystal may be unstable against one.", "The hull is built from a list of measured and predicted phases of these elements, in the same method. Most of those were relaxed by a learned potential and then loosely by DFT, which in a few left the potential's cell as it was.", "In our tests the cohesive energies of 22 transition metals missed by 0.4 eV per atom on average, and a compound carries its elements' errors in proportion.", "The states at the Fermi level are averaged over about 0.1 eV.", "A label such as Ni1 counts that element's sites, in the structure's order.", "Our list of phases has no other structure of this formula, so none was compared."], "structure": {"cell": {"a": 4.021, "c": 25.558}, "sites": [["La", "3a", 0, 0, 0], ["Ni", "6c", 0, 0, 0.1333], ["Ni", "6c", 0, 0, 0.4084], ["Zn", "3b", 0, 0, 0.5], ["Ga", "6c", 0, 0, 0.2348]], "relaxed_in": "r²SCAN", "before_relaxation": {"source": "a calculated one from the Alexandria database", "space_group": "R-3m", "cell": {"a": 4.071, "c": 25.665}, "sites": [["La", "3a", 0, 0, 0], ["Ni", "6c", 0, 0, 0.1324], ["Ni", "6c", 0, 0, 0.407], ["Zn", "3b", 0, 0, 0.5], ["Ga", "6c", 0, 0, 0.2359]]}}, "values": {"formation_energy_eV_per_atom": -0.387, "energy_above_hull_meV_per_atom": 59, "cohesive_energy_eV_per_atom": 4.1, "band_gap_eV": 0.0, "states_at_fermi_level_per_eV_per_atom": 0.52, "unenhanced_sommerfeld_coefficient_mJ_per_K2_per_mol_of_atoms": 1.22, "density_g_per_cm3": 8.05, "volume_Å3_per_atom": 14.91, "magnetic_order": "none", "dimensions_of_bonding": 3, "is_polar": false, "nearest_neighbours_Å": {"Ni–Zn": 2.34, "Ni–Ga": 2.4, "La–Ni": 3.01}, "neighbours": {"La": "8 Ni (6 at 3.01 and 2 at 3.41 Å), 6 Ga at 3.43 Å and 6 La at 4.02 Å", "Ni1": "3 Zn at 2.47 Å, 4 Ga (3 at 2.49 and 1 at 2.59 Å), 6 Ni (3 at 2.76 and 3 at 2.88 Å) and 1 La at 3.41 Å", "Ni2": "1 Zn at 2.34 Å, 3 Ga at 2.40 Å, 3 Ni at 2.76 Å and 3 La at 3.01 Å", "Zn": "8 Ni (2 at 2.34 and 6 at 2.47 Å) [cube]", "Ga": "7 Ni (3 at 2.40, 3 at 2.49 and 1 at 2.59 Å), 3 Zn at 2.90 Å and 3 La at 3.43 Å"}, "lowest_mixture_of_other_formulas": [{"formula": "LaNi2Ga3", "space_group": "Cmcm", "share_of_atoms": 0.375, "formation_energy_eV_per_atom": -0.612, "structure_is_by_analogy": true}, {"formula": "LaNi4Ga", "space_group": "Cmmm", "share_of_atoms": 0.375, "formation_energy_eV_per_atom": -0.408, "structure_is_by_analogy": true}, {"formula": "NiZn", "space_group": "P4/mmm", "share_of_atoms": 0.25, "formation_energy_eV_per_atom": -0.254, "structure_is_from": "the Materials Project"}], "energy_above_that_mixture_meV_per_atom": 59}, "notes_on_the_results": {"notes": ["The formation energy is relative to double hcp La, ferromagnetic fcc Ni, hcp Zn and α-Ga.", "No lower state came from starting with parallel or opposed spins."]}, "run_times": {"relaxation_and_ground_state": ["The learned potential PET-OMat, first guess at the structure, which DFT may not use (8 atoms): 7 s on 4 vCPUs (AMD EPYC).", "r²SCAN single point, 8 runs (8 atoms): from 8 s (338 k-points, light settings) to 26 s (338 k-points, spin-polarised, light settings) on 4 vCPUs (AMD EPYC), summing to 1.9 min.", "r²SCAN single point, 4 runs (16 atoms, spin-polarised, light settings): from 10 s (169 k-points) to 21 s (196 k-points) on 16 vCPUs (AMD EPYC), summing to 63 s.", "r²SCAN relaxation, 2 runs (8 atoms): 10 s (800 k-points, 4 steps) and 11 s (392 k-points, 6 steps) on 16 vCPUs (AMD EPYC).", "r²SCAN single point with band energies (8 atoms, 400 k-points, bands at 213 k-points): 9 s on 16 vCPUs (AMD EPYC).", "Together these used 33 vCPU-minutes."]}}